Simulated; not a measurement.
{"formula": "K2NaVI6", "space_group": "R-3", "property": "Bader charges", "method": {"name": "r²SCAN+U+rVV10 (U = 1 eV on V), with Bader's analysis of the density", "program": "our DFT code", "known_error": "In our tests on over 100 crystals, our DFT code's and VASP's mean charges of an element differed by 0.01 e in the median, and by about 0.3 e at most, in perchlorates, where our DFT code's match a calculation with all the electrons."}, "notes": ["A Bader charge is not an oxidation state: in a salt it's usually smaller, and in an alloy it also counts how the atoms share the space.", "Our own script averages the atoms' charges, and gives any maximum of the density on a bond between two like atoms of a non-metal or metalloid to those atoms.", "The values leave out spin–orbit coupling.", "The remaining notes are on the crystal's structure and ground state.", "In our tests on five chlorides and bromides, the gap in r²SCAN with a U was up to 1.5 eV too narrow.", "With spin–orbit coupling a gap in r²SCAN+U+rVV10 is usually too narrow, so it needn't be nearer the real one than the gap without.", "r²SCAN+U+rVV10 can choose the wrong magnetic order, or give one to a crystal that really has none."], "caution": "The crystal's structure or ground state is in some doubt; see the notes after the results.", "structure": {"cell": {"a": 8.306, "c": 19.033}, "sites": [["K", "6c", 0, 0, 0.2597], ["Na", "3a", 0, 0, 0], ["V", "3b", 0, 0, 0.5], ["I", "18f", 0.0283, 0.4301, 0.2492]], "relaxed_in": "r²SCAN+U+rVV10 (U = 1 eV on V)", "starting_structure": "a calculated one from the Alexandria database"}, "values": {"mean_charges_e": {"K": 0.85, "Na": 0.86, "V": 1.47, "I": -0.67}, "mean_basin_volumes_Å3": {"K": 24.4, "Na": 9.9, "V": 11.7, "I": 51.4}}, "ground_state": {"method": "r²SCAN+U+rVV10", "program": "our DFT code", "energy_above_hull_meV_per_atom": 49, "magnetic_order": "ferromagnetic", "kind_of_order_is_decided_in_this_method": false}, "notes_on_the_results": {"notes": ["The remaining notes are on the crystal's structure and ground state.", "The magnetic order is undecided, since the lowest states are too close to rank with confidence. The spins lie 8.0 Å or more apart and hardly couple, so they would be paramagnetic at all but the lowest temperatures.", "The gap depends on the order: in r²SCAN+U+rVV10 and on the same k-points, another state, with opposed spins and no net moment, has a gap that is 0.07 eV wider."]}, "run_times": {"this_property": ["Our DFT code, r²SCAN+U+rVV10 single point with Bader charges (10 atoms, 128 k-points, spin-polarised): 31 s on 16 vCPUs (Intel Xeon)."]}}